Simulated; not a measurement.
{"formula": "Ru3Rh", "space_group": "P6_3/mmc", "property": "Mössbauer parameters", "of": {"nucleus": "99Ru"}, "method": {"name": "r²SCAN", "program": "dft", "known_error": "In our tests its isomer shifts missed 11 measured ones by 0.06 mm/s on average, of a range of 1.9."}, "notes": ["The parameters are for atoms at rest. Velocities are for the γ ray of 89.4 keV. The coupling is eQVzz, for the excited level's tabulated quadrupole moment Q of +231 mb (Stone, IAEA, INDC(NDS)-0833, 2021).", "The isomer shift is against Ru metal, from the density at the nucleus by a straight line that is fitted to the measured shifts of 11 sites. Four of those are complex ions, which we calculated in salts of our own choice. We haven't compared this nucleus's calculated couplings with measured ones."], "structure": {"cell": {"a": 5.409, "c": 4.271}, "sites": [["Ru", "6h", 0.8336, 0.6672, 0.25], ["Rh", "2c", "1/3", "2/3", 0.25]], "relaxed_in": "r²SCAN", "starting_structure": "a calculated one from the Materials Project"}, "values": {"sites": {"Ru": {"isomer_shift_mm_per_s": -0.01, "quadrupole_coupling_mm_per_s": 0.05, "Vzz_1e21_V_per_m2": 0.6, "asymmetry": 0.51, "Vzz_axis": "at right angles to c (towards a neighbouring Rh)"}}}, "ground_state": {"method": "r²SCAN", "program": "dft", "energy_above_hull_meV_per_atom": 12, "magnetic_order": "none"}, "notes_on_the_results": {"notes": ["By Löwdin's projections, Ru's d orbitals hold 7.18 electrons, and dxy + dx²−y² − (dxz + dyz)/2 − dz² is −0.02, with z along the axis of Vzz. These counts move charge from anions to cations, so they compare only between sites with like neighbours, and to about 0.03 electron. A positive imbalance makes Vzz more positive, but uneven p orbitals, which aren't counted, often outweigh it."]}, "run_times": {"this_property": ["r²SCAN single point with electric field gradients (8 atoms, 4,275 k-points): 9 s on 16 vCPUs (AMD EPYC).", "r²SCAN single point with electric field gradients (8 atoms, 2,160 k-points): 19 s on 4 vCPUs (AMD EPYC).", "r²SCAN single point (8 atoms, 972 k-points): 17 s on 4 vCPUs (AMD EPYC).", "Together these used 4.8 vCPU-minutes."]}}